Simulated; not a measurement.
{"formula": "SrCa2Ti2O7", "space_group": "I4/mmm", "property": "phonon spectrum", "method": {"name": "harmonic phonons by finite displacements in r²SCAN", "program": "Our DFT code for the forces and phonopy 4.13 for the interpolation, with our own scripts for the force constants and sums", "known_error": "In our tests of r²SCAN, 11 of 136 crystals with a measured structure had an imaginary mode, and in 7 crystals whose lowest mode was at 20i to 73i cm⁻¹, VASP's lay within 9 cm⁻¹ of it."}, "notes": ["The force constants are from frozen waves at 4 distinct wavevectors, on a superlattice that is at least 7 Å across.", "The LO–TO splitting is from Born charges and ε∞ found by perturbation theory in our DFT code with r²SCAN.", "The optical frequencies at Γ are without the shift of the longitudinal modes.", "The zone's boundary is listed only where a wave doubles the cell.", "The dispersion's lines are in the reciprocal axes of the conventional cell, and run from Γ up to the wave that doubles the primitive cell. A point with * is interpolated, which is least sure for the lowest branches, and can make a real mode imaginary. At ζ = 0 the longitudinal modes have their shift for that direction. On a superlattice under 10 Å across, a low mode with * can be off by half or more, as one was in our test of HfVGe.", "A negative frequency is an imaginary one.", "Wavevectors q are in the reciprocal axes of the conventional cell.", "The remaining notes are on the crystal's structure and ground state.", "The gap in r²SCAN is typically 20 to 30% too narrow, by our tests."], "caution": "Some of these results are doubtful; see the notes after them.", "values": {"has_imaginary_modes": true, "most_imaginary_frequency_cm-1": -130, "most_imaginary_at": "q = (1/2, 1/2, 0)", "highest_frequency_cm-1": 854, "optical_frequencies_at_gamma_cm-1": [50, 50, 71, 71, 110, 110, 151, 151, 170, 205, 205, 205, 205, 215, 215, 230, 241, 263, 263, 276, 281, 293, 298, 298, 313, 503, 525, 565, 565, 574, 574, 688, 710], "highest_longitudinal_frequency_at_gamma_cm-1": 792, "frequencies_at_zone_boundary_cm-1": {"q = (1/2, 1/2, 0)": [-130, -92, -85, -75, -68, 50, 122, 126, 126, 149, 166, 174, 176, 227, 238, 238, 270, 284, 357, 379, 392, 429, 438, 439, 461, 471, 477, 484, 495, 499, 544, 547, 555, 565, 851, 854], "q = (1/2, 0, 1/2)": [18, 88, 96, 103, 120, 122, 126, 128, 151, 168, 180, 187, 188, 203, 227, 234, 265, 273, 282, 288, 306, 328, 331, 357, 392, 439, 448, 490, 510, 533, 539, 547, 581, 582, 803, 806], "q = (0, 0, 1)": [50, 50, 52, 52, 86, 86, 119, 122, 122, 126, 126, 151, 179, 204, 204, 206, 206, 219, 219, 247, 247, 275, 285, 293, 294, 307, 307, 477, 506, 564, 564, 575, 575, 674, 709, 761]}, "dispersion_cm-1": {"(ζ, 0, 0)": {"ζ = 0": [0, 0, 0, 50, 71, 71, 101, 110, 151, 151, 160, 170, 205, 205, 205, 215, 215, 230, 241, 263, 263, 276, 281, 293, 295, 298, 313, 462, 503, 525, 565, 565, 574, 688, 710, 792], "ζ = 1/2*": [25, 79, 103, 104, 119, 122, 125, 128, 151, 168, 187, 187, 189, 203, 210, 240, 256, 281, 285, 298, 306, 328, 331, 342, 401, 437, 448, 486, 513, 533, 539, 547, 577, 585, 803, 806], "ζ = 1": [50, 50, 52, 52, 86, 86, 119, 122, 122, 126, 126, 151, 179, 204, 204, 206, 206, 219, 219, 247, 247, 275, 285, 293, 294, 307, 307, 477, 506, 564, 564, 575, 575, 674, 709, 761]}, "(ζ, ζ, 0)": {"ζ = 0": [0, 0, 0, 50, 71, 71, 101, 110, 151, 151, 160, 170, 205, 205, 205, 215, 215, 230, 241, 263, 263, 276, 281, 293, 295, 298, 313, 462, 503, 525, 565, 565, 574, 688, 710, 792], "ζ = 1/4*": [36, 73, 81, 91, 112, 119, 120, 142, 149, 164, 176, 179, 179, 215, 219, 219, 278, 282, 309, 322, 336, 337, 342, 347, 368, 395, 426, 473, 495, 507, 547, 557, 565, 605, 804, 817], "ζ = 1/2": [-130, -92, -85, -75, -68, 50, 122, 126, 126, 149, 166, 174, 176, 227, 238, 238, 270, 284, 357, 379, 392, 429, 438, 439, 461, 471, 477, 484, 495, 499, 544, 547, 555, 565, 851, 854]}, "(0, 0, ζ)": {"ζ = 0": [0, 0, 0, 50, 50, 71, 71, 110, 110, 151, 151, 172, 205, 205, 205, 205, 215, 215, 230, 263, 263, 272, 276, 281, 293, 298, 298, 480, 503, 565, 565, 574, 574, 688, 697, 762], "ζ = 1/2*": [33, 33, 62, 62, 69, 69, 70, 113, 113, 143, 143, 167, 204, 204, 204, 206, 206, 217, 217, 255, 255, 275, 282, 285, 294, 303, 303, 479, 504, 564, 564, 575, 575, 679, 705, 762], "ζ = 1": [50, 50, 52, 52, 86, 86, 119, 122, 122, 126, 126, 151, 179, 204, 204, 206, 206, 219, 219, 247, 247, 275, 285, 293, 294, 307, 307, 477, 506, 564, 564, 575, 575, 674, 709, 761]}}, "density_of_states": {"bin_width_cm-1": 50, "percent_of_modes": [1, 8, 13, 10, 11, 9, 7, 6, 5, 6, 6, 8, 1, 0, 0, 1, 4, 0], "percent_imaginary": 2.0}, "mean_frequency_cm-1": null, "zero_point_energy_meV_per_atom": null, "vibrational_entropy_J_per_K_mol_atoms": null, "isochoric_heat_capacity_J_per_K_mol_atoms": null}, "structure": {"cell": {"a": 3.869, "c": 19.597}, "sites": [["Sr", "2a", 0, 0, 0], ["Ca", "4e", 0, 0, 0.1854], ["Ti", "4e", 0, 0, 0.3975], ["O", "2b", 0, 0, 0.5], ["O", "4e", 0, 0, 0.2998], ["O", "8g", 0, 0.5, 0.1013]], "relaxed_in": "r²SCAN", "starting_structure": "a calculated one, made by putting other elements into a structure from the Materials Project or the Crystallography Open Database and relaxing it with the learned potential PET-OMat"}, "ground_state": {"method": "r²SCAN", "program": "our DFT code", "energy_above_hull_meV_per_atom": 21, "magnetic_order": "none"}, "notes_on_the_results": {"notes": ["There are imaginary modes at 1 of the 4 wavevectors that were calculated. The lowest calculated mode is 130i cm⁻¹ at q = (1/2, 1/2, 0). It has 83% of its kinetic energy on O and 17% on Ca. O moves furthest. So the crystal would distort at 0 K, unless zero-point motion prevents it. Heat can make such a structure stable, which harmonic phonons can't show.", "The sums over the modes don't count as values, since they need every mode to be real. With every imaginary mode, which is 2.0% of all, taken as a real one of the same size, the sums over the zone give a mean frequency of 315 cm⁻¹, a zero-point energy of 58.6 meV per atom, and at 298 K an entropy of 23.1 and a heat capacity of 20.0 J/(K·mol of atoms). The lowest gap in the spectrum runs from 688 to 697 cm⁻¹."]}, "run_times": {"this_property": ["Our DFT code, r²SCAN single point (12 atoms, 200 k-points): 10 s on 4 vCPUs (AMD EPYC).", "Our DFT code, r²SCAN single point, 37 runs: from 8 s (12 atoms, 200 k-points) to 25 s (24 atoms, 100 k-points) on 16 vCPUs (AMD EPYC), summing to 9.5 min.", "Our DFT code, r²SCAN DFPT permittivity and Born charges with their ground state (12 atoms, 100 k-points, further k-points of its own for the field's response): 10 s on 16 vCPUs (AMD EPYC).", "phonopy, phonon spectrum and thermal properties from given force constants (12 atoms): 3 s on 4 vCPUs (AMD EPYC).", "phonopy, phonon density of states from given force constants (12 atoms): 4 s on 4 vCPUs (AMD EPYC).", "phonopy, phonon dispersion from given force constants (12 atoms): 2 s on 4 vCPUs (AMD EPYC).", "Together these used 2.6 vCPU-hours."]}}